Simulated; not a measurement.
{"formula": "LiZnPO4", "space_group": "Pna2_1", "property": "band gap under pressure", "method": {"name": "r²SCAN, from cells of slightly less and more volume with the shape and atoms relaxed, at 0 K", "program": "dft", "known_error": "In our tests of r²SCAN on nine mostly stiff crystals without moments, the gap's dE/d ln V was on average 1.0 eV from the measured one and its dE/dP 7 meV per GPa, though a soft crystal's error per GPa can be many times that."}, "notes": ["The remaining notes are on the crystal's structure and ground state.", "The gap in r²SCAN is typically 20 to 30% too narrow, by our tests."], "values": {"gap_slope_with_pressure_meV_per_GPa": 50.7, "gap_slope_with_log_volume_eV": -2.96, "least_direct_gap_slope_with_log_volume_eV": -2.7, "hydrostatic_bulk_modulus_GPa": 58.4}, "structure": {"cell": {"a": 10.007, "b": 4.96, "c": 6.652}, "sites": [["Li", "4a", 0.1546, 0.1848, 0], ["Zn", "4a", 0.1551, 0.1851, 0.5004], ["P", "4a", 0.0935, 0.6833, 0.7502], ["O", "4a", 0.0559, 0.2433, 0.2519], ["O", "4a", 0.1143, 0.3749, 0.7492], ["O", "4a", 0.1594, 0.7988, 0.5588], ["O", "4a", 0.1603, 0.8003, 0.94]], "relaxed_in": "r²SCAN", "starting_structure": "a calculated one from the Materials Project"}, "ground_state": {"method": "r²SCAN", "program": "dft", "energy_above_hull_meV_per_atom": 0, "band_gap_eV": 4.93, "magnetic_order": "none"}, "notes_on_the_results": {"notes": ["With 2% less and more volume (steps of 0.02 in ln V), and the shape and atoms relaxed, the pressure changes by +1.19 and −1.14 GPa, which is a bulk modulus of 58.4 GPa. Each 1% of volume changes a by 0.32%, b by 0.33% and c by 0.36%.", "The r²SCAN gap changes by +58 meV when squeezed and by −60 meV when stretched, so dE/d ln V is −2.96 eV and dE/dP is 50.7 meV per GPa.", "The least direct gap changes by +53 meV when squeezed and by −55 meV when stretched, so its dE/d ln V is −2.70 eV and its dE/dP is 46.2 meV per GPa."]}, "run_times": {"this_property": ["r²SCAN relaxation in a fixed cell, 6 runs (28 atoms, 120 k-points): from 18 s (1 step) to 35 s (5 steps) on 16 vCPUs (AMD EPYC), summing to 2.6 min.", "r²SCAN single point with band energies, 3 runs (28 atoms, 36 k-points): from 11 s (bands at 30 k-points) to 14 s (bands at 40 k-points) on 16 vCPUs (AMD EPYC), summing to 38 s.", "Together these used 53 vCPU-minutes."]}}